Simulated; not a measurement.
{"formula": "SrBi6O4(PO4)4", "space_group": "P-1", "property": "spin–orbit splittings at the band edges", "method": {"name": "r²SCAN with spin–orbit coupling", "program": "dft", "known_error": "In our tests on 11 semiconductors with no atom heavier than tellurium, r²SCAN's split-off energies were typically 5% under the measured ones (in Carrier and Wei, arXiv:cond-mat/0403409), while its gaps are usually too narrow, and its spin splittings have had only one test against measurement (Sakano et al., arXiv:1205.3005)."}, "notes": ["The bands, and so the gap, were made self-consistent with spin–orbit coupling, with no atom moved.", "The crystal has an inversion, which with time reversal keeps every level twofold, so no band's spins are split.", "Coordinates of k are in the reciprocal axes of the conventional cell.", "The remaining notes are on the crystal's structure and ground state.", "With spin–orbit coupling a gap in r²SCAN is usually too narrow, so it needn't be nearer the real one than the gap without."], "values": {"r²SCAN_gap_without_the_coupling_eV": 4.15, "r²SCAN_gap_with_the_coupling_eV": 3.6, "valence_top_at": "near k = (0.42, 0.19, −0.25)", "conduction_bottom_at": "near k = (−0.44, 0.27, 0.1)", "valence_spin_splitting_meV": 0, "valence_spin_splitting_coefficient_α_eV_Å": 0, "conduction_spin_splitting_meV": 0, "conduction_spin_splitting_coefficient_α_eV_Å": 0}, "structure": {"cell": {"a": 6.979, "b": 7.625, "c": 9.215, "alpha": 107.25, "beta": 93.22, "gamma": 112.18}, "sites": [["Sr", "1a", 0, 0, 0], ["Bi", "2i", 0.1941, 0.6954, 0.6731], ["Bi", "2i", 0.3322, 0.1262, 0.5102], ["Bi", "2i", 0.4352, 0.7892, 0.0837], ["P", "2i", 0.0475, 0.2684, 0.7581], ["P", "2i", 0.3456, 0.3982, 0.2576], ["O", "2i", 0.0477, 0.7891, 0.4142], ["O", "2i", 0.1228, 0.8269, 0.1556], ["O", "2i", 0.1288, 0.261, 0.2782], ["O", "2i", 0.1493, 0.5005, 0.8333], ["O", "2i", 0.2123, 0.1779, 0.76], ["O", "2i", 0.3226, 0.9057, 0.9011], ["O", "2i", 0.353, 0.3261, 0.0844], ["O", "2i", 0.3737, 0.6196, 0.314], ["O", "2i", 0.4449, 0.9702, 0.6343], ["O", "2i", 0.4805, 0.6218, 0.6457]], "relaxed_in": "r²SCAN", "starting_structure": "a measured one from the Crystallography Open Database"}, "ground_state": {"method": "r²SCAN", "program": "dft", "energy_above_hull_meV_per_atom": 0, "magnetic_order": "none"}, "notes_on_the_results": {"notes": ["Without the coupling, neither edge is a threefold level that lies clear of the other bands, so no split-off energy is given.", "The remaining notes are on the crystal's structure and ground state.", "Without spin–orbit coupling, a wide gap in r²SCAN of an oxide of Bi is typically within about 10% of the measured edge of absorption."]}, "run_times": {"this_property": ["r²SCAN+SOC single point with band energies (31 atoms, 24 k-points, with a search for the band edges over many further k-points): 36 s on 16 vCPUs (AMD EPYC)."]}}